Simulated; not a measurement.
{"material": "amorphous Zr₆₈Al₃₂ oxide", "nominal_atomic_percent": {"Al": 11.27, "O": 64.79, "Zr": 23.94}, "how_its_cells_were_made": "The learned potential PET-MAD-S 1.6 cooled 6 melts of about 100 atoms (starting temperature 3600 to 4000 K) at 79 to 88 K/ps, with its pressure corrected to DFT's, to 45% of their starting temperature, and then to 300 K in a few ps. VASP, in r²SCAN+rVV10 without spin, then relaxed each glass's atoms and volume at 0 K. Springs kept the hot anions from pairing. So fast a quench leaves more disorder than a real glass has, and the composition may really crystallise or unmix.", "cell": "Number 3 of 6. One cell's values scatter about the glass's.", "atoms_in_the_cell": {"Al": 12, "O": 66, "Zr": 24}, "structure": {"method": "A learned potential's quench, last relaxed in r²SCAN+rVV10 by our DFT code.", "cubic_cell_side_angstrom": 10.599, "positions_angstrom": {"Al": [[6.24, 9.0, 2.34], [5.46, 3.24, 3.95], [4.28, 1.23, 0.29], [3.89, 0.3, 3.3], [2.74, 2.69, 8.53], [0.35, 4.17, 9.86], [8.21, 5.08, 1.77], [9.25, 1.44, 9.27], [0.29, 7.88, 6.71], [8.85, 0.43, 6.8], [7.66, 4.2, 9.39], [9.31, 9.3, 4.69]], "O": [[4.19, 4.61, 9.36], [7.78, 5.85, 3.29], [2.72, 3.86, 5.89], [10.41, 9.43, 3.26], [6.91, 2.26, 4.35], [4.95, 6.67, 0.27], [9.44, 7.32, 7.63], [3.2, 0.8, 1.64], [9.55, 5.93, 1.04], [1.64, 1.85, 7.37], [1.9, 0.19, 9.48], [5.69, 0.01, 2.95], [3.09, 5.49, 1.19], [6.7, 4.13, 7.93], [4.32, 2.43, 7.71], [7.29, 8.92, 0.93], [2.14, 4.42, 3.44], [7.64, 6.18, 5.83], [4.15, 2.13, 3.76], [1.05, 8.47, 8.3], [5.11, 0.21, 9.71], [7.44, 7.34, 9.28], [10.23, 4.72, 3.27], [9.9, 8.44, 0.11], [0.41, 10.51, 1.0], [8.17, 9.41, 6.16], [3.4, 9.09, 3.3], [0.01, 2.33, 9.9], [7.03, 4.85, 0.34], [8.56, 0.45, 0.04], [5.46, 2.45, 0.89], [0.28, 9.67, 5.96], [8.4, 3.34, 2.04], [4.78, 9.06, 1.12], [8.92, 3.78, 5.35], [0.7, 2.05, 2.75], [0.39, 5.39, 6.08], [3.37, 9.92, 7.16], [5.57, 6.45, 7.48], [3.89, 8.0, 8.96], [3.04, 2.33, 10.22], [8.51, 0.92, 2.52], [5.84, 8.08, 5.57], [7.82, 9.18, 3.52], [8.99, 0.74, 5.02], [5.72, 4.15, 5.49], [7.86, 2.52, 9.77], [9.18, 2.36, 7.46], [9.84, 0.1, 8.22], [0.41, 2.44, 5.2], [9.34, 4.74, 9.13], [10.02, 7.62, 5.02], [2.36, 7.88, 0.53], [1.03, 3.8, 0.87], [1.52, 4.01, 8.51], [5.09, 0.24, 5.53], [5.39, 4.59, 2.82], [3.03, 6.08, 7.5], [5.96, 9.14, 7.94], [2.33, 0.4, 4.35], [0.9, 6.0, 10.03], [1.84, 7.01, 3.22], [7.09, 1.07, 6.93], [1.99, 7.77, 5.84], [5.59, 7.45, 2.92], [4.11, 6.23, 5.2]], "Zr": [[1.16, 9.14, 10.26], [4.11, 7.88, 6.86], [6.84, 0.16, 4.68], [0.28, 3.46, 6.87], [2.2, 2.54, 4.27], [0.99, 5.48, 1.88], [9.52, 2.41, 3.65], [6.05, 6.3, 4.49], [7.33, 7.71, 7.18], [7.38, 3.05, 6.36], [4.95, 4.61, 0.79], [1.37, 1.68, 0.8], [3.73, 7.51, 1.99], [1.44, 10.48, 7.51], [2.21, 5.7, 5.06], [5.7, 8.52, 9.99], [2.96, 6.31, 9.61], [9.4, 6.84, 9.65], [9.1, 9.73, 1.58], [7.44, 1.86, 1.04], [5.07, 0.45, 7.56], [1.58, 9.05, 4.18], [4.6, 4.7, 7.26], [9.3, 5.75, 4.73]]}}, "density": {"method": "The volume that VASP's r²SCAN+rVV10 gave after the learned potential's quench.", "known_error": "It was 4% from the measured density (root mean square) in 45 oxide glasses and dense films.", "g_per_cm3": 4.98}, "thermal_conductivity": {"method": "Calculated by the harmonic theory of Allen and Feldman, in r²SCAN+rVV10 without spin, by our plane-wave PAW DFT code. That relaxed the cell's atoms again at its volume, to 0.003 eV/Å, and found its force constants by perturbation theory, at 500 eV and Γ. They were interpolated to 4×4×4 wavevectors, with the long-ranged forces of the Born charges. A mode's diffusivity sums its couplings to the others by the heat flux, and we gave that sum's delta function a Gaussian's standard deviation of 1.2 meV, which is four spacings of the lower half of the modes. The modes have Bose–Einstein statistics, and the structure is frozen at every temperature. Anharmonicity, the long free paths of sound waves, any electrons' heat and a film's interfaces are left out.", "known_error": "It usually reads low, and it failed its check on films. For about 55 bulk oxide glasses at room temperature, it gave a median 0.8 of the measured value, and 0.65 to 1.1 for eight in ten. About a quarter of those were measured as diffusivities, which we multiplied by our own heat capacities. For 19 oxide and nitride films the median was 0.8 too, but that range was 0.5 to 1.6, and it predicted the changes between one laboratory's films no better than assuming none. In–Zn and In–Ga–Zn oxides read 0.45 to 0.75, and no oxide of Hf or Zr could be checked. Other temperatures are nearly unchecked, and the cold values can be much lower still, as Si₃N₄'s was at 100 K.", "at_300_k_w_per_m_k": 1.1, "along_x_y_and_z_at_300_k_w_per_m_k": [1.12, 1.1, 1.08], "by_temperature_w_per_m_k": {"100 K": 0.487, "150 K": 0.718, "200 K": 0.889, "250 K": 1.01, "300 K": 1.1, "400 K": 1.21, "500 K": 1.28, "600 K": 1.31}}, "dielectric_response": {"method": "Perturbation theory in r²SCAN+rVV10 by our DFT code, on a shifted 2×2×2 mesh, with the ions' part from the harmonic modes at Γ. One soft mode can dominate that part in a cell.", "known_error": "These weren't themselves checked against measurements. In 356 oxide cells both constants were a median 2% above those of a method in VASP, whose static constant erred by about 25% against measured oxides. That one was 1.6 to 1.8 times too high for five of nine films with much La or Zr, and only 0.4 to 0.6 of the four highest measured constants, those of Nb₂O₅, SrTa₂O₆, LaLuO₃ and a bismuth borate.", "electronic_dielectric_constant": 4.26, "static_dielectric_constant": 21.4, "mean_born_charges_e": {"Al": 3.02, "O": -2.38, "Zr": 5.04}}, "run_times": ["r²SCAN+rVV10 relaxation, perturbation theory with a field and Allen–Feldman sums in our DFT code (102 atoms): 492 s on 16 vCPUs (AMD EPYC)."]}